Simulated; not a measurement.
{"formula": "YbRhSn", "space_group": "P-62m", "property": "surface energy and work function", "of": {"face": "(1 1 -2 1)", "terminations": ["RhSn, with Yb at 0.47 Å beneath it as cut", "2 Rh, with 2 Yb at 0.25 Å beneath it as cut"]}, "method": {"name": "r²SCAN on a slab", "program": "dft", "known_error": "In our r²SCAN tests, work functions were 0.2 eV too low on average and up to 0.7 (37 faces of 16 crystals), and five elements' mean surface energies within 21% of measurement; compounds' are untested."}, "notes": ["The surface stress is rough: in our test on one face of a metal, it went from 0.8 to 1.9 N/m with the mesh and the thickness.", "The cut breaks 13.0 Yb–Sn (3.16 to 3.30 Å), 10.1 Yb–Rh (2.99 to 3.00 Å), 7.2 Rh–Sn (2.76 Å) and 2.9 Sn–Sn (3.30 Å) bonds per nm², for the two new faces together.", "The slab's two sides differ, so its energy and stress are their means, and any pair of numbers is in the order of the terminations.", "The slab is bare and stoichiometric. A learned potential (PET-OMat) chose its cut and starting positions, from which r²SCAN relaxed it, with its middle held. A reconstruction may have been missed, and no other thickness was tried.", "The values leave out spin–orbit coupling.", "The remaining notes are on the crystal's structure and ground state.", "A real form can lie above another if it is made at high pressure or temperature. DFT can also misrank two forms, as r²SCAN puts rutile above anatase, and hcp Co above bcc.", "r²SCAN binds trivalent Yb too weakly, by about 0.6 eV for each Yb atom beyond its usual error, and divalent YbCl₂ by 0.4, in our tests against measurement. It also puts Yb's filled 4f levels too high, which narrows the gap of a compound of divalent Yb or closes it."], "caution": "The crystal's structure or ground state is in some doubt; see the notes after the results.", "values": {"mean_surface_energy_J_per_m2": 1.08, "work_function_eV": [4.05, 3.67], "mean_tensile_surface_stress_averaged_over_directions_N_per_m": 1.2, "outer_atoms_move_out_from_slab_middle_A": [{"Rh": -0.21, "Sn": 0.01}, {"Rh": -0.26}]}, "structure": {"cell": {"a": 7.352, "c": 3.995}, "sites": [["Yb", "3f", 0.4077, 0, 0], ["Rh", "1a", 0, 0, 0], ["Rh", "2d", "1/3", "2/3", 0.5], ["Sn", "3g", 0.7407, 0, 0.5]], "relaxed_in": "r²SCAN", "starting_structure": "a measured one from the Crystallography Open Database", "slab": {"atoms": 36, "thickness_A": 10.8, "surface_cell": {"a": 8.37, "b": 8.37, "gamma": 99.1}}}, "ground_state": {"method": "r²SCAN", "program": "dft", "energy_above_hull_meV_per_atom": 15, "magnetic_order": "none"}, "notes_on_the_results": {"notes": ["The remaining notes are on the crystal's structure and ground state.", "Its cell's c ends 9% longer than in the measured structure from which it began, which is beyond the usual error.", "The crystal lies 15 meV per atom above another structure of this formula, one built by analogy in space group Pnma.", "Spin–orbit coupling takes the ground state's density of states at the Fermi level from 0.97 to 2.16 per eV per atom. So large a change may come from a sharp peak, and is then unreliable."]}, "run_times": {"this_property": ["The learned potential PET-OMat, first guess at the structure, which DFT may not use (9 atoms): 10 s on 4 vCPUs (AMD EPYC).", "The learned potential PET-OMat, screening and relaxations of candidate slabs, 3 runs (at most 112 atoms): from 28 s (1 face) to 4.2 min (11 faces) on 16 vCPUs, summing to 5.8 min.", "r²SCAN relaxation in a fixed cell, 3 runs (cell with vacuum, 5 steps): from 25 s (18 atoms, 50 k-points) to 95 s (36 atoms, 25 k-points) on 16 vCPUs (AMD EPYC), summing to 2.5 min.", "r²SCAN single point, 3 runs (cell with vacuum): from 28 s (27 atoms, 64 k-points) to 56 s (36 atoms, 49 k-points) on 16 vCPUs (AMD EPYC), summing to 1.9 min.", "r²SCAN single point, 3 runs (9 atoms): from 82 s (1,088 k-points) to 4.6 min (1,232 k-points) on 4 vCPUs (Intel Xeon), summing to 10 min.", "Together these used 3.4 vCPU-hours.", "These runs were for 3 cuts of its faces together."]}}